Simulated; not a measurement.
{"formula": "KHSi2O5", "space_group": "Pnma", "property": "phonon spectrum", "method": {"name": "harmonic phonons by finite displacements in r²SCAN", "program": "Our DFT code for the forces and phonopy 4.13 for the interpolation, with our own scripts for the force constants and sums", "known_error": "In our tests of r²SCAN, 11 of 136 crystals with a measured structure had an imaginary mode, and in 7 crystals whose lowest mode was at 20i to 73i cm⁻¹, VASP's lay within 9 cm⁻¹ of it."}, "notes": ["The force constants are from frozen waves at 8 distinct wavevectors, on a superlattice that is at least 9 Å across.", "The LO–TO splitting is from Born charges and ε∞ found by perturbation theory in our DFT code with r²SCAN.", "The optical frequencies at Γ are without the shift of the longitudinal modes.", "The zone's boundary is listed only where a wave doubles the cell.", "The dispersion's lines are in the reciprocal axes of the conventional cell, and run from Γ up to the wave that doubles the primitive cell. A point with * is interpolated, which is least sure for the lowest branches, and can make a real mode imaginary. At ζ = 0 the longitudinal modes have their shift for that direction. On a superlattice under 10 Å across, a low mode with * can be off by half or more, as one was in our test of HfVGe. Only the lowest and the highest modes are listed, and … stands for the rest.", "A negative frequency is an imaginary one.", "Wavevectors q are in the reciprocal axes of the conventional cell.", "The remaining notes are on the crystal's structure and ground state.", "The gap in r²SCAN is typically 20 to 30% too narrow, by our tests."], "caution": "Some of these results are doubtful; see the notes after them.", "values": {"has_imaginary_modes": true, "most_imaginary_frequency_cm-1": -583, "most_imaginary_at": "Γ", "highest_frequency_cm-1": 1459, "optical_frequencies_at_gamma_cm-1": [-583, -520, -318, 33, 53, 61, 67, 67, 70, 76, 76, 90, 97, 98, 100, 103, 114, 118, 118, 125, 128, 133, 136, 148, 154, 165, 172, 192, 196, 200, 220, 231, 246, 251, 282, 285, 300, 306, 313, 314, 319, 357, 362, 376, 382, 387, 390, 404, 411, 425, 431, 443, 444, 448, 468, 472, 492, 502, 502, 517, 558, 568, 598, 598, 606, 628, 644, 645, 702, 730, 758, 759, 779, 786, 813, 824, 966, 996, 1002, 1004, 1008, 1010, 1012, 1013, 1026, 1026, 1027, 1051, 1051, 1073, 1097, 1104, 1124, 1147, 1157, 1163, 1165, 1231, 1232, 1248, 1248, 1435, 1436, 1441, 1458], "highest_longitudinal_frequency_at_gamma_cm-1": 1459, "frequencies_at_zone_boundary_cm-1": {"q = (0, 1/2, 0)": [-541, -541, -114, -114, 51, 51, 53, 53, 67, 67, 71, 71, 78, 78, 90, 90, 93, 93, 117, 117, 120, 120, 132, 132, 134, 134, 163, 163, 163, 163, 199, 199, 219, 219, 250, 250, 264, 264, 274, 274, 278, 278, 324, 324, 344, 344, 351, 351, 415, 415, 418, 418, 436, 436, 437, 437, 444, 444, 472, 472, 529, 529, 538, 538, 594, 594, 631, 631, 645, 645, 696, 696, 727, 727, 741, 741, 800, 800, 810, 810, 994, 994, 1009, 1009, 1012, 1012, 1017, 1017, 1045, 1045, 1062, 1062, 1104, 1104, 1112, 1112, 1162, 1162, 1167, 1167, 1242, 1242, 1245, 1245, 1438, 1438, 1442, 1442], "q = (1/2, 0, 1/2)": [-485, -485, -248, -248, 54, 54, 89, 89, 93, 93, 98, 98, 100, 100, 102, 102, 117, 117, 126, 126, 133, 133, 142, 142, 147, 147, 150, 150, 195, 195, 218, 218, 228, 228, 260, 260, 260, 260, 296, 296, 305, 305, 308, 308, 323, 323, 328, 328, 343, 343, 369, 369, 382, 382, 407, 407, 453, 453, 489, 489, 553, 553, 553, 553, 558, 558, 602, 602, 672, 672, 688, 688, 694, 694, 714, 714, 793, 793, 797, 797, 1001, 1001, 1002, 1002, 1019, 1019, 1035, 1035, 1058, 1058, 1059, 1059, 1099, 1099, 1111, 1111, 1163, 1163, 1189, 1189, 1232, 1232, 1247, 1247, 1431, 1431, 1437, 1437], "q = (0, 0, 1/2)": [-484, -484, -244, -244, 67, 67, 79, 79, 87, 87, 93, 93, 99, 99, 114, 114, 124, 124, 128, 128, 132, 132, 138, 138, 146, 146, 153, 153, 204, 204, 219, 219, 225, 225, 261, 261, 262, 262, 298, 298, 305, 305, 306, 306, 320, 320, 326, 326, 343, 343, 367, 367, 383, 383, 402, 402, 451, 451, 489, 489, 538, 538, 551, 551, 570, 570, 605, 605, 668, 668, 692, 692, 700, 700, 710, 710, 794, 794, 797, 797, 1001, 1001, 1002, 1002, 1018, 1018, 1036, 1036, 1056, 1056, 1061, 1061, 1098, 1098, 1111, 1111, 1163, 1163, 1190, 1190, 1232, 1232, 1247, 1247, 1431, 1431, 1436, 1436], "q = (1/2, 0, 0)": [-451, -451, 34, 34, 37, 37, 48, 48, 65, 65, 65, 65, 81, 81, 91, 91, 104, 104, 114, 114, 123, 123, 125, 125, 131, 131, 145, 145, 194, 194, 196, 196, 230, 230, 243, 243, 281, 281, 307, 307, 311, 311, 348, 348, 363, 363, 387, 387, 387, 387, 408, 408, 438, 438, 443, 443, 471, 471, 497, 497, 505, 505, 535, 535, 588, 588, 620, 620, 638, 638, 712, 712, 758, 758, 783, 783, 816, 816, 978, 978, 1002, 1002, 1010, 1010, 1013, 1013, 1027, 1027, 1042, 1042, 1058, 1058, 1101, 1101, 1111, 1111, 1158, 1158, 1160, 1160, 1231, 1231, 1248, 1248, 1435, 1435, 1459, 1459], "q = (0, 1/2, 1/2)": [-402, -402, -357, -357, 64, 64, 69, 69, 80, 80, 89, 89, 91, 91, 94, 94, 112, 112, 116, 116, 132, 132, 137, 137, 146, 146, 146, 146, 225, 225, 236, 236, 244, 244, 246, 246, 265, 265, 268, 268, 300, 300, 302, 302, 318, 318, 322, 322, 378, 378, 384, 384, 407, 407, 415, 415, 422, 422, 480, 480, 494, 494, 549, 549, 598, 598, 615, 615, 664, 664, 677, 677, 718, 718, 727, 727, 779, 779, 783, 783, 1002, 1002, 1003, 1003, 1029, 1029, 1037, 1037, 1051, 1051, 1061, 1061, 1096, 1096, 1105, 1105, 1172, 1172, 1177, 1177, 1239, 1239, 1240, 1240, 1434, 1434, 1434, 1434], "q = (1/2, 1/2, 1/2)": [-382, -382, -382, -382, 66, 66, 66, 66, 83, 83, 83, 83, 94, 94, 94, 94, 116, 116, 116, 116, 131, 131, 131, 131, 146, 146, 146, 146, 228, 228, 228, 228, 245, 245, 245, 245, 266, 266, 266, 266, 308, 308, 308, 308, 316, 316, 316, 316, 381, 381, 381, 381, 415, 415, 415, 415, 444, 444, 444, 444, 530, 530, 530, 530, 607, 607, 607, 607, 667, 667, 667, 667, 723, 723, 723, 723, 781, 781, 781, 781, 1002, 1002, 1002, 1002, 1033, 1033, 1033, 1033, 1056, 1056, 1056, 1056, 1101, 1101, 1101, 1101, 1175, 1175, 1175, 1175, 1240, 1240, 1240, 1240, 1434, 1434, 1434, 1434], "q = (1/2, 1/2, 0)": [-270, -270, -270, -270, 58, 58, 58, 58, 72, 72, 72, 72, 82, 82, 82, 82, 103, 103, 103, 103, 130, 130, 130, 130, 145, 145, 145, 145, 182, 182, 182, 182, 225, 225, 225, 225, 273, 273, 273, 273, 292, 292, 292, 292, 347, 347, 347, 347, 416, 416, 416, 416, 436, 436, 436, 436, 461, 461, 461, 461, 534, 534, 534, 534, 630, 630, 630, 630, 641, 641, 641, 641, 735, 735, 735, 735, 806, 806, 806, 806, 1002, 1002, 1002, 1002, 1012, 1012, 1012, 1012, 1057, 1057, 1057, 1057, 1107, 1107, 1107, 1107, 1165, 1165, 1165, 1165, 1244, 1244, 1244, 1244, 1440, 1440, 1440, 1440]}, "dispersion_cm-1": {"(ζ, 0, 0)": {"ζ = 0": [-583, -318, 0, 0, 0, 33, 49, 53, 61, 67, 67, 76, 76, 81, 90, 97, 98, 100, "…", 1249, 1435, 1436, 1458, 1459], "ζ = 1/4*": [-545, -356, 18, 23, 36, 36, 47, 47, 59, 66, 66, 74, 74, 85, 94, "…", 1248, 1435, 1436, 1459, 1459], "ζ = 1/2": [-451, -451, 34, 34, 37, 37, 48, 48, 65, 65, 65, 65, 81, 81, 91, 91, 104, 104, 115, 115, 123, 123, 125, 125, 131, 131, 145, 145, 194, 194, "…", 1160, 1160, 1231, 1231, 1248, 1248, 1435, 1435, 1459, 1459]}, "(0, ζ, 0)": {"ζ = 0": [-562, -520, -318, 0, 0, 0, 33, 53, 61, 67, 67, 70, 76, 76, 90, 97, 98, 100, "…", 1249, 1435, 1436, 1441, 1458], "ζ = 1/4*": [-556, -526, -264, -22, 27, 36, 50, 63, 66, 67, 71, 72, 75, 76, 81, "…", 1248, 1436, 1437, 1440, 1452], "ζ = 1/2": [-541, -541, -114, -114, 51, 51, 53, 53, 67, 67, 71, 71, 78, 78, 90, 90, 93, 93, 117, 117, 120, 120, 132, 132, 134, 134, 163, 163, 163, 163, "…", 1167, 1167, 1242, 1242, 1245, 1245, 1438, 1438, 1442, 1442]}, "(0, 0, ζ)": {"ζ = 0": [-583, -520, -318, 0, 0, 0, 46, 53, 61, 67, 67, 70, 76, 76, 90, 97, 98, 103, "…", 1282, 1435, 1436, 1441, 1459], "ζ = 1/4*": [-560, -448, -375, -23, 52, 53, 64, 68, 81, 90, 92, 93, 94, 94, 99, "…", 1250, 1433, 1434, 1438, 1443], "ζ = 1/2": [-484, -484, -244, -244, 67, 67, 79, 79, 87, 87, 93, 93, 99, 99, 114, 114, 124, 124, 127, 127, 132, 132, 138, 138, 146, 146, 153, 153, 204, 204, "…", 1190, 1190, 1232, 1232, 1247, 1247, 1431, 1431, 1437, 1437]}}, "density_of_states": {"bin_width_cm-1": 100, "percent_of_modes": [10, 14, 10, 10, 8, 5, 6, 6, 2, 1, 11, 6, 4, 0, 4], "percent_imaginary": 3.6}, "mean_frequency_cm-1": null, "zero_point_energy_meV_per_atom": null, "vibrational_entropy_J_per_K_mol_atoms": null, "isochoric_heat_capacity_J_per_K_mol_atoms": null}, "structure": {"cell": {"a": 12.471, "b": 8.16, "c": 4.738}, "sites": [["K", "4c", 0.0395, 0.25, 0.465], ["H", "4a", 0, 0, 0], ["Si", "8d", 0.1867, 0.5621, 0.9779], ["O", "4c", 0.3146, 0.25, 0.5967], ["O", "8d", 0.0753, 0.5077, 0.8419], ["O", "8d", 0.2152, 0.0522, 0.2505]], "relaxed_in": "r²SCAN", "starting_structure": "a calculated one from the Materials Project"}, "ground_state": {"method": "r²SCAN", "program": "our DFT code", "energy_above_hull_meV_per_atom": 0, "magnetic_order": "none"}, "notes_on_the_results": {"notes": ["There are imaginary modes at 8 of the 8 wavevectors that were calculated. The lowest calculated mode is 583i cm⁻¹ at Γ. It has 72% of its kinetic energy on H and 18% on Si. H moves furthest. So the crystal would distort at 0 K, unless zero-point motion prevents it. Heat can make such a structure stable, which harmonic phonons can't show.", "The sums over the modes don't count as values, since they need every mode to be real. With every imaginary mode, which is 3.6% of all, taken as a real one of the same size, the sums over the zone give a mean frequency of 554 cm⁻¹, a zero-point energy of 103.1 meV per atom, and at 298 K an entropy of 16.5 and a heat capacity of 15.1 J/(K·mol of atoms). The lowest gap in the spectrum runs from 1282 to 1431 cm⁻¹."]}, "run_times": {"this_property": ["Our DFT code, r²SCAN single point (36 atoms, 32 k-points): 30 s on 4 vCPUs (AMD EPYC).", "Our DFT code, r²SCAN single point, 134 runs: from 9 s (36 atoms, 32 k-points) to 36 s (72 atoms, 16 k-points) on 16 vCPUs (AMD EPYC), summing to 43 min.", "Our DFT code, r²SCAN DFPT permittivity and Born charges with their ground state (36 atoms, 24 k-points, further k-points of its own for the field's response): 24 s on 16 vCPUs (AMD EPYC).", "phonopy, phonon spectrum and thermal properties from given force constants (36 atoms): 7 s on 4 vCPUs (AMD EPYC).", "phonopy, phonon density of states from given force constants (36 atoms): 3 s on 4 vCPUs (AMD EPYC).", "phonopy, phonon dispersion from given force constants (36 atoms): 2 s on 4 vCPUs (AMD EPYC).", "Together these used 12 vCPU-hours."]}}